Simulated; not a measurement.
{"formula": "TiCu9", "space_group": "C2/m", "property": "electric field gradients and quadrupole couplings", "method": {"name": "r²SCAN", "program": "dft", "known_error": "In our tests on 74 crystals, 83 quadrupole couplings of various elements lay typically 10% from the measured ones, and within 25% four times in five, though small ones can be far off."}, "notes": ["The gradients are for atoms at rest. Vzz is the tensor's principal value of largest size. A coupling is the size of eQVzz/h, for the isotope's tabulated quadrupole moment Q (Stone, IAEA, INDC(NDS)-0833, 2021). A site's number counts its element's sites in the structure's order."], "caution": "Some of these results are doubtful; see the notes after them.", "structure": {"cell": {"a": 8.095, "b": 3.599, "c": 8.182, "beta": 90.68}, "sites": [["Ti", "2a", 0, 0, 0], ["Cu", "2d", 0, 0.5, 0.5], ["Cu", "4i", 0.0982, 0, 0.3071], ["Cu", "4i", 0.2027, 0, 0.5992], ["Cu", "4i", 0.3, 0, 0.8963], ["Cu", "4i", 0.3977, 0, 0.2075]], "relaxed_in": "r²SCAN", "starting_structure": "a guess, made by putting other elements into a known structure and scaling its cell"}, "values": {"sites": {"Ti": {"Vzz_1e21_V_per_m2": -2.22, "asymmetry": 0.9, "isotope": "49Ti", "quadrupole_coupling_size_MHz": 13.2, "highest_NQR_line_MHz": 2.59}, "Cu1": {"Vzz_1e21_V_per_m2": 0.52, "asymmetry": 0.5, "Vzz_axis": "along b", "isotope": "63Cu", "quadrupole_coupling_size_MHz": 2.75, "highest_NQR_line_MHz": 1.43}, "Cu2": {"Vzz_1e21_V_per_m2": 1.77, "asymmetry": 0.54, "Vzz_axis": "along its bonds to Cu and Ti", "isotope": "63Cu", "quadrupole_coupling_size_MHz": 9.42, "highest_NQR_line_MHz": 4.93}, "Cu3": {"Vzz_1e21_V_per_m2": 0.56, "asymmetry": 0.28, "Vzz_axis": "at 33° to its shortest bond (to Cu)", "isotope": "63Cu", "quadrupole_coupling_size_MHz": 2.99, "highest_NQR_line_MHz": 1.52}, "Cu4": {"Vzz_1e21_V_per_m2": -2.22, "asymmetry": 0.32, "Vzz_axis": "towards a neighbouring Cu", "isotope": "63Cu", "quadrupole_coupling_size_MHz": 11.8, "highest_NQR_line_MHz": 6.0}, "Cu5": {"Vzz_1e21_V_per_m2": 1.19, "asymmetry": 0.52, "Vzz_axis": "along b", "isotope": "63Cu", "quadrupole_coupling_size_MHz": 6.35, "highest_NQR_line_MHz": 3.32}}}, "ground_state": {"method": "r²SCAN", "program": "dft", "energy_above_hull_meV_per_atom": 24, "magnetic_order": "none"}, "notes_on_the_results": {"notes": ["By Löwdin's projections, Cu2's d orbitals hold 9.78 electrons, and dxy + dx²−y² − (dxz + dyz)/2 − dz² is +0.03, with z along the axis of Vzz; Cu4's d orbitals hold 9.71 electrons, and dxy + dx²−y² − (dxz + dyz)/2 − dz² is −0.03, with z along the axis of Vzz; Cu5's d orbitals hold 9.74 electrons, and dxy + dx²−y² − (dxz + dyz)/2 − dz² is +0.01, with z along the axis of Vzz. These counts move charge from anions to cations, so they compare only between sites with like neighbours, and to about 0.03 electron. A positive imbalance makes Vzz more positive, but uneven p orbitals, which aren't counted, often outweigh it.", "At Ti, a coarser mesh of k-points may change the gradient by up to a quarter, or by 0.04 × 10²¹ V/m² where it is small.", "Where the asymmetry is near 1, Vzz's sign and axis say little."]}, "run_times": {"this_property": ["r²SCAN single point with electric field gradients, 2 runs (10 atoms): 26 s (1,536 k-points) and 69 s (3,456 k-points) on 16 vCPUs (AMD EPYC).", "r²SCAN single point (10 atoms, 800 k-points): 24 s on 16 vCPUs (AMD EPYC).", "Together these used 32 vCPU-minutes."]}}